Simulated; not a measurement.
{"material": "amorphous Sm₀.₆Ti₀.₄O₁.₇ on GaN", "family": "amorphous insulators on GaN and silicon carbide", "design": {"channel": "GaN", "host": "Sm", "guest": "Ti", "share": 0.4, "nitrogen": 0}, "what": "one periodic stack of amorphous Sm₀.₆Ti₀.₄O₁.₇ and GaN(0001), with two interfaces", "formula": "Ga120Sm24Ti16H18N120O77", "method": "Quenched from the melt with the learned potential PET-MAD, and partly relaxed in r²SCAN (our DFT code) with the channel's inner planes held. The barriers use this stack's line-up, HSE06 edges for the channel, and dielectric-dependent PBE0 edges for the vibrating glass. The channel is two mirrored halves, whose backs are capped with hydrogen and face each other across a gap.", "check_against_measurements": {"summary": "Barriers for holes were compared with 18 photoemission values from three groups, mostly of simple oxides on GaN. A change of insulator within one group's values was 0.63 eV off, against 1.03 eV for predicting no change, but among the metal oxides alone it was hardly better than predicting no change. Barriers for electrons failed the same check (1.6 eV off, no better than no change), and oxynitrides, the interface's own dipole and the other properties are unchecked.", "properties": {"barrier for holes": {"bar": "missed, with an error in a change of 0.63 eV, where 0.5 was allowed and predicting no change gives 1.03", "least_change_taken_as_resolved": "0.65 eV"}}, "failed": {"barrier for electrons": "an error in a change of 1.63 eV, against a bar of 0.50 and 1.60 for predicting no change"}}, "known_limit": "Against 12 measured cases on GaN and SiC, ten of this method's conduction edges were within about 0.8 eV, as often high as low. MgO's was about 3 eV too low, and that of an oxide of Al and Ti 1.5 eV too high. So a change in the barrier for electrons between insulators was no better than predicting none. Where our DFT code holds a lanthanide's 4f shell in the core, it uses pslibrary's PAW files with an added f projector. That projector was set by agreement with VASP, so a repeat in VASP isn't wholly independent.", "caveats": ["The learned potential treated Sm as Y. DFT has Sm with its 4f shell in the core, so the edges leave out any 4f levels.", "By our own rule, a cell is partly crystallised if its cations' strongest Bragg peak is over half a perfect crystal's. Glassy ones have 0.15 to 0.4 of it, and some lie between.", "The hybrid's gaps of these glasses can miss those of real films by about 2 eV either way. Silica's is 9.9 eV against a measured 8.9 (Afanas'ev and Stesmans, 2000), and MgO's barriers on GaN are 2.3 eV for holes and 0.1 for electrons, against a measured 1.2 and 2.8 (Supardan and colleagues, 2019)."], "quench_ps": 13.8, "partly_crystallised": false, "strongest_bragg_peak_of_the_cations": 0.254, "barriers_ev": {"electrons": 1.504, "holes": 0.624}, "r2scan_gap_at_one_k_point_ev": 2.289, "largest_force_left_ev_angstrom": 0.432, "structure_from_learned_potential": {"lattice_angstrom": [[9.567, 5.524, 0.0], [-9.567, 5.524, 0.0], [0.0, 0.0, 47.399]], "sites_fractional": [["Ga", 0.0019, 0.5026, 0.5926], ["Ga", 0.169, 0.8359, 0.5914], ["Ga", 0.9949, 0.0034, 0.5907], ["Ga", 0.1619, 0.3327, 0.5928], ["Ga", 0.3368, 0.668, 0.5919], ["Ga", 0.3323, 0.168, 0.5916], ["Ga", 0.4973, 0.4974, 0.5925], ["Ga", 0.6679, 0.836, 0.5903], ["Ga", 0.5004, 0.0006, 0.5917], ["Ga", 0.6662, 0.3344, 0.5911], ["Ga", 0.8353, 0.6724, 0.5927], ["Ga", 0.8356, 0.1741, 0.593], ["N", 0.1691, 0.6674, 0.5789], ["N", 0.3346, 0.003, 0.5781], ["N", 0.1663, 0.1684, 0.5787], ["N", 0.3315, 0.4986, 0.5789], ["N", 0.4999, 0.835, 0.5781], ["N", 0.4997, 0.335, 0.5782], ["N", 0.665, 0.6656, 0.5788], ["N", 0.8293, 0.0055, 0.5776], ["N", 0.6677, 0.1687, 0.5785], ["N", 0.8344, 0.5028, 0.5794], ["N", 0.0013, 0.837, 0.5782], ["N", 1.0, 0.3369, 0.5782], ["Ga", 0.1669, 0.6664, 0.5374], ["Ga", 0.3336, 0.0005, 0.5371], ["Ga", 0.1668, 0.1671, 0.5373], ["Ga", 0.3329, 0.4996, 0.5375], ["Ga", 0.4997, 0.8336, 0.5369], ["Ga", 0.5, 0.3338, 0.537], ["Ga", 0.6665, 0.666, 0.5374], ["Ga", 0.8328, 0.0012, 0.5368], ["Ga", 0.6673, 0.1667, 0.5373], ["Ga", 0.8338, 0.5006, 0.5376], ["Ga", 0.0001, 0.8336, 0.5372], ["Ga", 0.9999, 0.3336, 0.5373], ["N", 0.0, 0.5, 0.5236], ["N", 0.1667, 0.8333, 0.5236], ["N", 0.0, 0.0, 0.5236], ["N", 0.1667, 0.3333, 0.5236], ["N", 0.3333, 0.6667, 0.5236], ["N", 0.3333, 0.1667, 0.5236], ["N", 0.5, 0.5, 0.5236], ["N", 0.6667, 0.8333, 0.5236], ["N", 0.5, 0.0, 0.5236], ["N", 0.6667, 0.3333, 0.5236], ["N", 0.8333, 0.6667, 0.5236], ["N", 0.8333, 0.1667, 0.5236], ["Ga", 0.0, 0.5, 0.4824], ["Ga", 0.1667, 0.8333, 0.4824], ["Ga", 0.0, 0.0, 0.4824], ["Ga", 0.1667, 0.3333, 0.4824], ["Ga", 0.3333, 0.6667, 0.4824], ["Ga", 0.3333, 0.1667, 0.4824], ["Ga", 0.5, 0.5, 0.4824], ["Ga", 0.6667, 0.8333, 0.4824], ["Ga", 0.5, 0.0, 0.4824], ["Ga", 0.6667, 0.3333, 0.4824], ["Ga", 0.8333, 0.6667, 0.4824], ["Ga", 0.8333, 0.1667, 0.4824], ["N", 0.1667, 0.6667, 0.4689], ["N", 0.3333, 1.0, 0.4689], ["N", 0.1667, 0.1667, 0.4689], ["N", 0.3333, 0.5, 0.4689], ["N", 0.5, 0.8333, 0.4689], ["N", 0.5, 0.3333, 0.4689], ["N", 0.6667, 0.6667, 0.4689], ["N", 0.8333, 1.0, 0.4689], ["N", 0.6667, 0.1667, 0.4689], ["N", 0.8333, 0.5, 0.4689], ["N", 0.0, 0.8333, 0.4689], ["N", 1.0, 0.3333, 0.4689], ["Ga", 0.1667, 0.6667, 0.4276], ["Ga", 0.3333, 1.0, 0.4276], ["Ga", 0.1667, 0.1667, 0.4276], ["Ga", 0.3333, 0.5, 0.4276], ["Ga", 0.5, 0.8333, 0.4276], ["Ga", 0.5, 0.3333, 0.4276], ["Ga", 0.6667, 0.6667, 0.4276], ["Ga", 0.8333, 1.0, 0.4276], ["Ga", 0.6667, 0.1667, 0.4276], ["Ga", 0.8333, 0.5, 0.4276], ["Ga", 0.0, 0.8333, 0.4276], ["Ga", 1.0, 0.3333, 0.4276], ["N", 0.0, 0.5, 0.4141], ["N", 0.1667, 0.8333, 0.4141], ["N", 0.0, 0.0, 0.4141], ["N", 0.1667, 0.3333, 0.4141], ["N", 0.3333, 0.6667, 0.4141], ["N", 0.3333, 0.1667, 0.4141], ["N", 0.5, 0.5, 0.4141], ["N", 0.6667, 0.8333, 0.4141], ["N", 0.5, 0.0, 0.4141], ["N", 0.6667, 0.3333, 0.4141], ["N", 0.8333, 0.6667, 0.4141], ["N", 0.8333, 0.1667, 0.4141], ["Ga", 0.0, 0.5, 0.3728], ["Ga", 0.1667, 0.8333, 0.3728], ["Ga", 0.0, 0.0, 0.3728], ["Ga", 0.1667, 0.3333, 0.3728], ["Ga", 0.3333, 0.6667, 0.3728], ["Ga", 0.3333, 0.1667, 0.3728], ["Ga", 0.5, 0.5, 0.3728], ["Ga", 0.6667, 0.8333, 0.3728], ["Ga", 0.5, 0.0, 0.3728], ["Ga", 0.6667, 0.3333, 0.3728], ["Ga", 0.8333, 0.6667, 0.3728], ["Ga", 0.8333, 0.1667, 0.3728], ["N", 0.1667, 0.6667, 0.3593], ["N", 0.3333, 1.0, 0.3593], ["N", 0.1667, 0.1667, 0.3593], ["N", 0.3333, 0.5, 0.3593], ["N", 0.5, 0.8333, 0.3593], ["N", 0.5, 0.3333, 0.3593], ["N", 0.6667, 0.6667, 0.3593], ["N", 0.8333, 1.0, 0.3593], ["N", 0.6667, 0.1667, 0.3593], ["N", 0.8333, 0.5, 0.3593], ["N", 0.0, 0.8333, 0.3593], ["N", 1.0, 0.3333, 0.3593], ["H", 0.3333, 1.0, 0.3377], ["H", 0.1667, 0.1667, 0.3377], ["H", 0.3333, 0.5, 0.3377], ["H", 0.5, 0.8333, 0.3377], ["H", 0.6667, 0.6667, 0.3377], ["H", 0.6667, 0.1667, 0.3377], ["H", 0.8333, 0.5, 0.3377], ["H", 0.0, 0.8333, 0.3377], ["H", 1.0, 0.3333, 0.3377], ["Ga", 0.006, 0.5023, 0.9995], ["Ga", 0.1683, 0.8317, 0.9991], ["Ga", 0.0033, 0.0009, 0.0024], ["Ga", 0.1667, 0.3326, 0.0], ["Ga", 0.3366, 0.6676, 0.0002], ["Ga", 0.3311, 0.1628, 0.003], ["Ga", 0.5032, 0.4986, 0.0009], ["Ga", 0.6673, 0.8292, 0.999], ["Ga", 0.5047, 0.9994, 0.9999], ["Ga", 0.6676, 0.3302, 0.999], ["Ga", 0.8292, 0.666, 0.9991], ["Ga", 0.8375, 0.1661, 0.9985], ["N", 0.1699, 0.6677, 0.0134], ["N", 0.3359, 0.9957, 0.0136], ["N", 0.1674, 0.169, 0.0152], ["N", 0.3348, 0.4997, 0.0129], ["N", 0.5036, 0.8327, 0.0136], ["N", 0.5021, 0.3303, 0.0138], ["N", 0.6662, 0.6664, 0.0144], ["N", 0.8325, 0.9978, 0.0128], ["N", 0.6709, 0.1665, 0.013], ["N", 0.8352, 0.4992, 0.0121], ["N", 0.0005, 0.8299, 0.0133], ["N", 0.9997, 0.3338, 0.0134], ["Ga", 0.1671, 0.667, 0.0546], ["Ga", 0.3338, 0.9985, 0.0548], ["Ga", 0.1666, 0.1676, 0.0557], ["Ga", 0.3335, 0.5, 0.0545], ["Ga", 0.5009, 0.8333, 0.0546], ["Ga", 0.5011, 0.3334, 0.0549], ["Ga", 0.667, 0.6672, 0.055], ["Ga", 0.8324, 0.9997, 0.0544], ["Ga", 0.6676, 0.1669, 0.0543], ["Ga", 0.8336, 0.4999, 0.0539], ["Ga", 1.0, 0.8321, 0.0546], ["Ga", 0.9996, 0.3332, 0.0545], ["N", 0.0, 0.5, 0.0683], ["N", 0.1667, 0.8333, 0.0683], ["N", 0.0, 0.0, 0.0683], ["N", 0.1667, 0.3333, 0.0683], ["N", 0.3333, 0.6667, 0.0683], ["N", 0.3333, 0.1667, 0.0683], ["N", 0.5, 0.5, 0.0683], ["N", 0.6667, 0.8333, 0.0683], ["N", 0.5, 0.0, 0.0683], ["N", 0.6667, 0.3333, 0.0683], ["N", 0.8333, 0.6667, 0.0683], ["N", 0.8333, 0.1667, 0.0683], ["Ga", 0.0, 0.5, 0.1096], ["Ga", 0.1667, 0.8333, 0.1096], ["Ga", 0.0, 0.0, 0.1096], ["Ga", 0.1667, 0.3333, 0.1096], ["Ga", 0.3333, 0.6667, 0.1096], ["Ga", 0.3333, 0.1667, 0.1096], ["Ga", 0.5, 0.5, 0.1096], ["Ga", 0.6667, 0.8333, 0.1096], ["Ga", 0.5, 0.0, 0.1096], ["Ga", 0.6667, 0.3333, 0.1096], ["Ga", 0.8333, 0.6667, 0.1096], ["Ga", 0.8333, 0.1667, 0.1096], ["N", 0.1667, 0.6667, 0.1231], ["N", 0.3333, 1.0, 0.1231], ["N", 0.1667, 0.1667, 0.1231], ["N", 0.3333, 0.5, 0.1231], ["N", 0.5, 0.8333, 0.1231], ["N", 0.5, 0.3333, 0.1231], ["N", 0.6667, 0.6667, 0.1231], ["N", 0.8333, 1.0, 0.1231], ["N", 0.6667, 0.1667, 0.1231], ["N", 0.8333, 0.5, 0.1231], ["N", 0.0, 0.8333, 0.1231], ["N", 1.0, 0.3333, 0.1231], ["Ga", 0.1667, 0.6667, 0.1644], ["Ga", 0.3333, 1.0, 0.1644], ["Ga", 0.1667, 0.1667, 0.1644], ["Ga", 0.3333, 0.5, 0.1644], ["Ga", 0.5, 0.8333, 0.1644], ["Ga", 0.5, 0.3333, 0.1644], ["Ga", 0.6667, 0.6667, 0.1644], ["Ga", 0.8333, 1.0, 0.1644], ["Ga", 0.6667, 0.1667, 0.1644], ["Ga", 0.8333, 0.5, 0.1644], ["Ga", 0.0, 0.8333, 0.1644], ["Ga", 1.0, 0.3333, 0.1644], ["N", 0.0, 0.5, 0.1779], ["N", 0.1667, 0.8333, 0.1779], ["N", 0.0, 0.0, 0.1779], ["N", 0.1667, 0.3333, 0.1779], ["N", 0.3333, 0.6667, 0.1779], ["N", 0.3333, 0.1667, 0.1779], ["N", 0.5, 0.5, 0.1779], ["N", 0.6667, 0.8333, 0.1779], ["N", 0.5, 0.0, 0.1779], ["N", 0.6667, 0.3333, 0.1779], ["N", 0.8333, 0.6667, 0.1779], ["N", 0.8333, 0.1667, 0.1779], ["Ga", 0.0, 0.5, 0.2192], ["Ga", 0.1667, 0.8333, 0.2192], ["Ga", 0.0, 0.0, 0.2192], ["Ga", 0.1667, 0.3333, 0.2192], ["Ga", 0.3333, 0.6667, 0.2192], ["Ga", 0.3333, 0.1667, 0.2192], ["Ga", 0.5, 0.5, 0.2192], ["Ga", 0.6667, 0.8333, 0.2192], ["Ga", 0.5, 0.0, 0.2192], ["Ga", 0.6667, 0.3333, 0.2192], ["Ga", 0.8333, 0.6667, 0.2192], ["Ga", 0.8333, 0.1667, 0.2192], ["N", 0.1667, 0.6667, 0.2327], ["N", 0.3333, 1.0, 0.2327], ["N", 0.1667, 0.1667, 0.2327], ["N", 0.3333, 0.5, 0.2327], ["N", 0.5, 0.8333, 0.2327], ["N", 0.5, 0.3333, 0.2327], ["N", 0.6667, 0.6667, 0.2327], ["N", 0.8333, 1.0, 0.2327], ["N", 0.6667, 0.1667, 0.2327], ["N", 0.8333, 0.5, 0.2327], ["N", 0.0, 0.8333, 0.2327], ["N", 1.0, 0.3333, 0.2327], ["H", 0.3333, 1.0, 0.2542], ["H", 0.1667, 0.1667, 0.2542], ["H", 0.3333, 0.5, 0.2542], ["H", 0.5, 0.8333, 0.2542], ["H", 0.6667, 0.6667, 0.2542], ["H", 0.6667, 0.1667, 0.2542], ["H", 0.8333, 0.5, 0.2542], ["H", 0.0, 0.8333, 0.2542], ["H", 1.0, 0.3333, 0.2542], ["Ti", 0.4738, 0.6751, 0.8194], ["O", 0.6623, 0.7599, 0.8179], ["O", 0.5335, 0.7148, 0.9137], ["O", 0.4816, 0.4965, 0.6328], ["Sm", 0.4907, 0.0037, 0.7123], ["Sm", 0.7728, 0.6837, 0.7928], ["O", 0.5787, 0.4433, 0.7993], ["O", 0.8505, 0.1664, 0.9588], ["Ti", 0.7996, 0.2488, 0.7725], ["O", 0.3558, 0.1871, 0.631], ["O", 0.0177, 0.0074, 0.9639], ["O", 0.5169, 0.9642, 0.8584], ["O", 0.8479, 0.6818, 0.6313], ["O", 0.9632, 0.1952, 0.6857], ["Sm", 0.92, 0.7577, 0.882], ["O", 0.4445, 0.6633, 0.8575], ["O", 0.1575, 0.0912, 0.6711], ["O", 0.6852, 0.0097, 0.6952], ["O", 0.5054, 0.0168, 0.6306], ["Sm", 0.8466, 0.5152, 0.9363], ["O", 0.1435, 0.3361, 0.9619], ["O", 0.1659, 0.8372, 0.9589], ["O", 0.9246, 0.3174, 0.7356], ["O", 0.3455, 0.8161, 0.9151], ["O", 0.2128, 0.8753, 0.8035], ["O", 0.2608, 0.3165, 0.8653], ["O", 0.9357, 0.0665, 0.7375], ["Sm", 0.2071, 0.6935, 0.6579], ["O", 0.3658, 0.6787, 0.6316], ["Sm", 0.2375, 0.0307, 0.7664], ["Ti", 0.6863, 0.1669, 0.9333], ["O", 0.0151, 0.9171, 0.9161], ["O", 0.4085, 0.1562, 0.7944], ["O", 0.7442, 0.6119, 0.9098], ["Ti", 0.4961, 0.8364, 0.9398], ["O", 0.1754, 0.4789, 0.6746], ["O", 0.148, 0.9786, 0.7223], ["Sm", 0.4557, 0.2797, 0.9353], ["O", 0.6433, 0.6455, 0.7545], ["O", 0.5398, 0.0004, 0.9611], ["O", 0.6521, 0.3245, 0.6308], ["O", 0.3475, 0.7018, 0.9613], ["O", 0.33, 0.9075, 0.748], ["Ti", 0.995, 0.3494, 0.6566], ["Sm", 0.745, 0.7174, 0.7131], ["Sm", 0.2806, 0.3106, 0.6605], ["O", 0.0381, 0.6643, 0.9109], ["O", 0.7321, 0.5312, 0.6961], ["Sm", 0.4576, 0.0123, 0.818], ["O", 0.4231, 0.7929, 0.8021], ["O", 0.2942, 0.8331, 0.6939], ["O", 0.4795, 0.4586, 0.9118], ["O", 0.793, 0.6489, 0.9613], ["O", 0.223, 0.2283, 0.7776], ["O", 0.0225, 0.1941, 0.9122], ["Sm", 0.1133, 0.1023, 0.879], ["O", 0.5123, 0.4851, 0.9625], ["Ti", 0.6143, 0.6167, 0.9344], ["Ti", 0.4991, 0.162, 0.646], ["Sm", 0.143, 0.4311, 0.7193], ["O", 0.2698, 0.1019, 0.9121], ["Ti", 0.5189, 0.6686, 0.6469], ["O", 0.8419, 0.9159, 0.8817], ["O", 0.6636, 0.9964, 0.9161], ["O", 0.5013, 0.1594, 0.683], ["O", 0.6882, 0.1076, 0.7443], ["O", 0.0275, 0.7081, 0.6814], ["O", 0.5511, 0.1704, 0.9123], ["O", 0.3036, 0.1387, 0.965], ["O", 0.1755, 0.8333, 0.6298], ["Sm", 0.6242, 0.8635, 0.875], ["Sm", 0.4267, 0.4574, 0.7617], ["O", 0.5558, 0.6801, 0.6827], ["Ti", 0.0799, 0.0851, 0.7049], ["Sm", 0.2665, 0.713, 0.7688], ["Sm", 0.8076, 0.5036, 0.6565], ["O", 0.0061, 0.5017, 0.6324], ["O", 0.9581, 0.9939, 0.628], ["Sm", 0.0093, 0.1094, 0.7877], ["O", 0.6469, 0.1787, 0.7959], ["O", 0.3083, 0.559, 0.7484], ["Sm", 0.3396, 0.5048, 0.8901], ["O", 0.1047, 0.6215, 0.7323], ["O", 0.927, 0.2455, 0.7938], ["Ti", 0.1759, 0.6678, 0.9316], ["O", 0.3925, 0.1329, 0.8488], ["O", 0.9892, 0.8988, 0.7876], ["O", 0.0289, 0.5271, 0.9599], ["O", 0.9008, 0.912, 0.6876], ["Ti", 0.5791, 0.3033, 0.7798], ["O", 0.6553, 0.8102, 0.9589], ["O", 0.8543, 0.1999, 0.6325], ["Ti", 0.1168, 0.7857, 0.7154], ["Sm", 0.0261, 0.8764, 0.6522], ["Ti", 0.152, 0.9865, 0.9435], ["Sm", 0.8647, 0.4912, 0.7249], ["Ti", 0.0264, 0.3268, 0.9351], ["O", 0.8463, 0.3194, 0.9197], ["Sm", 0.8598, 0.984, 0.9309], ["O", 0.3772, 0.5007, 0.8057], ["O", 0.2146, 0.2772, 0.7096], ["O", 0.1418, 0.323, 0.6314], ["Ti", 0.0779, 0.8902, 0.8245], ["O", 0.8981, 0.3974, 0.6819], ["O", 0.9138, 0.7287, 0.8332], ["Sm", 0.3367, 0.2721, 0.8249], ["O", 0.937, 0.7181, 0.7332], ["O", 0.1679, 0.5052, 0.9162], ["O", 0.4969, 0.3016, 0.7477], ["O", 0.7816, 0.4096, 0.7677], ["Sm", 0.8075, 0.0075, 0.6572], ["O", 0.1053, 0.0807, 0.8292], ["O", 0.131, 0.9075, 0.864], ["Sm", 0.3785, 0.0107, 0.8845], ["O", 0.6629, 0.3135, 0.9591], ["O", 0.6587, 0.8251, 0.6298], ["Ti", 0.8336, 0.1306, 0.7193]]}, "structure_after_r2scan": {"lattice_angstrom": [[9.567, 5.524, 0.0], [-9.567, 5.524, 0.0], [0.0, 0.0, 47.399]], "sites_fractional": [["Ga", 0.0028, 0.5032, 0.5918], ["Ga", 0.1688, 0.8381, 0.591], ["Ga", 0.9934, 0.0048, 0.5917], ["Ga", 0.1631, 0.3329, 0.5923], ["Ga", 0.3368, 0.6683, 0.5899], ["Ga", 0.3318, 0.1686, 0.5909], ["Ga", 0.499, 0.4987, 0.5919], ["Ga", 0.6689, 0.8379, 0.5895], ["Ga", 0.5009, 0.0007, 0.5915], ["Ga", 0.6661, 0.3344, 0.5905], ["Ga", 0.8359, 0.674, 0.5924], ["Ga", 0.8364, 0.175, 0.593], ["N", 0.169, 0.6691, 0.5783], ["N", 0.336, 0.0041, 0.5778], ["N", 0.1653, 0.168, 0.5785], ["N", 0.3324, 0.4985, 0.5784], ["N", 0.5008, 0.8363, 0.5773], ["N", 0.5002, 0.3357, 0.5778], ["N", 0.6659, 0.6672, 0.5784], ["N", 0.8301, 0.0074, 0.5773], ["N", 0.6685, 0.169, 0.5784], ["N", 0.8349, 0.5037, 0.5792], ["N", 0.0013, 0.8396, 0.5782], ["N", 0.0006, 0.3372, 0.578], ["Ga", 0.1667, 0.6668, 0.5371], ["Ga", 0.3339, 0.0006, 0.537], ["Ga", 0.1664, 0.1668, 0.5373], ["Ga", 0.333, 0.4991, 0.5372], ["Ga", 0.5002, 0.8343, 0.5366], ["Ga", 0.5, 0.3338, 0.5369], ["Ga", 0.6667, 0.6662, 0.5372], ["Ga", 0.8333, 0.0017, 0.5368], ["Ga", 0.6674, 0.1666, 0.5373], ["Ga", 0.8339, 0.5008, 0.5375], ["Ga", 0.0002, 0.8344, 0.5373], ["Ga", 1.0, 0.3334, 0.5372], ["N", 0.0, 0.5, 0.5236], ["N", 0.1667, 0.8333, 0.5236], ["N", 0.0, 0.0, 0.5236], ["N", 0.1667, 0.3333, 0.5236], ["N", 0.3333, 0.6667, 0.5236], ["N", 0.3333, 0.1667, 0.5236], ["N", 0.5, 0.5, 0.5236], ["N", 0.6667, 0.8333, 0.5236], ["N", 0.5, 0.0, 0.5236], ["N", 0.6667, 0.3333, 0.5236], ["N", 0.8333, 0.6667, 0.5236], ["N", 0.8333, 0.1667, 0.5236], ["Ga", 0.0, 0.5, 0.4824], ["Ga", 0.1667, 0.8333, 0.4824], ["Ga", 0.0, 0.0, 0.4824], ["Ga", 0.1667, 0.3333, 0.4824], ["Ga", 0.3333, 0.6667, 0.4824], ["Ga", 0.3333, 0.1667, 0.4824], ["Ga", 0.5, 0.5, 0.4824], ["Ga", 0.6667, 0.8333, 0.4824], ["Ga", 0.5, 0.0, 0.4824], ["Ga", 0.6667, 0.3333, 0.4824], ["Ga", 0.8333, 0.6667, 0.4824], ["Ga", 0.8333, 0.1667, 0.4824], ["N", 0.1667, 0.6667, 0.4689], ["N", 0.3333, 1.0, 0.4689], ["N", 0.1667, 0.1667, 0.4689], ["N", 0.3333, 0.5, 0.4689], ["N", 0.5, 0.8333, 0.4689], ["N", 0.5, 0.3333, 0.4689], ["N", 0.6667, 0.6667, 0.4689], ["N", 0.8333, 1.0, 0.4689], ["N", 0.6667, 0.1667, 0.4689], ["N", 0.8333, 0.5, 0.4689], ["N", 0.0, 0.8333, 0.4689], ["N", 1.0, 0.3333, 0.4689], ["Ga", 0.1667, 0.6667, 0.4276], ["Ga", 0.3333, 1.0, 0.4276], ["Ga", 0.1667, 0.1667, 0.4276], ["Ga", 0.3333, 0.5, 0.4276], ["Ga", 0.5, 0.8333, 0.4276], ["Ga", 0.5, 0.3333, 0.4276], ["Ga", 0.6667, 0.6667, 0.4276], ["Ga", 0.8333, 1.0, 0.4276], ["Ga", 0.6667, 0.1667, 0.4276], ["Ga", 0.8333, 0.5, 0.4276], ["Ga", 0.0, 0.8333, 0.4276], ["Ga", 1.0, 0.3333, 0.4276], ["N", 0.0, 0.5, 0.4141], ["N", 0.1667, 0.8333, 0.4141], ["N", 0.0, 0.0, 0.4141], ["N", 0.1667, 0.3333, 0.4141], ["N", 0.3333, 0.6667, 0.4141], ["N", 0.3333, 0.1667, 0.4141], ["N", 0.5, 0.5, 0.4141], ["N", 0.6667, 0.8333, 0.4141], ["N", 0.5, 0.0, 0.4141], ["N", 0.6667, 0.3333, 0.4141], ["N", 0.8333, 0.6667, 0.4141], ["N", 0.8333, 0.1667, 0.4141], ["Ga", 0.0, 0.5, 0.3728], ["Ga", 0.1667, 0.8333, 0.3728], ["Ga", 0.0, 0.0, 0.3728], ["Ga", 0.1667, 0.3333, 0.3728], ["Ga", 0.3333, 0.6667, 0.3728], ["Ga", 0.3333, 0.1667, 0.3728], ["Ga", 0.5, 0.5, 0.3728], ["Ga", 0.6667, 0.8333, 0.3728], ["Ga", 0.5, 0.0, 0.3728], ["Ga", 0.6667, 0.3333, 0.3728], ["Ga", 0.8333, 0.6667, 0.3728], ["Ga", 0.8333, 0.1667, 0.3728], ["N", 0.1667, 0.6667, 0.3593], ["N", 0.3333, 1.0, 0.3593], ["N", 0.1667, 0.1667, 0.3593], ["N", 0.3333, 0.5, 0.3593], ["N", 0.5, 0.8333, 0.3593], ["N", 0.5, 0.3333, 0.3593], ["N", 0.6667, 0.6667, 0.3593], ["N", 0.8333, 1.0, 0.3593], ["N", 0.6667, 0.1667, 0.3593], ["N", 0.8333, 0.5, 0.3593], ["N", 0.0, 0.8333, 0.3593], ["N", 1.0, 0.3333, 0.3593], ["H", 0.3333, 1.0, 0.3377], ["H", 0.1667, 0.1667, 0.3377], ["H", 0.3333, 0.5, 0.3377], ["H", 0.5, 0.8333, 0.3377], ["H", 0.6667, 0.6667, 0.3377], ["H", 0.6667, 0.1667, 0.3377], ["H", 0.8333, 0.5, 0.3377], ["H", 0.0, 0.8333, 0.3377], ["H", 1.0, 0.3333, 0.3377], ["Ga", 0.0029, 0.5004, 0.0005], ["Ga", 0.1654, 0.8297, 0.9995], ["Ga", 0.0008, 0.9996, 0.0028], ["Ga", 0.1629, 0.3308, 1.0], ["Ga", 0.3323, 0.6658, 0.0001], ["Ga", 0.3268, 0.1599, 0.0031], ["Ga", 0.4997, 0.4965, 0.0015], ["Ga", 0.6605, 0.8256, 0.9996], ["Ga", 0.5007, 0.9972, 0.9999], ["Ga", 0.6619, 0.3253, 0.9998], ["Ga", 0.8265, 0.6685, 0.9994], ["Ga", 0.8335, 0.1637, 0.9991], ["N", 0.167, 0.6663, 0.0139], ["N", 0.3331, 0.9938, 0.0139], ["N", 0.1646, 0.168, 0.0154], ["N", 0.3315, 0.4983, 0.0129], ["N", 0.4988, 0.831, 0.0138], ["N", 0.4978, 0.3276, 0.0141], ["N", 0.6621, 0.6645, 0.0149], ["N", 0.8287, 0.9947, 0.013], ["N", 0.6671, 0.1631, 0.0134], ["N", 0.8306, 0.498, 0.0118], ["N", 0.999, 0.8295, 0.0138], ["N", 0.9963, 0.3314, 0.0138], ["Ga", 0.167, 0.6671, 0.0548], ["Ga", 0.3335, 0.9983, 0.0549], ["Ga", 0.1664, 0.1676, 0.0557], ["Ga", 0.3329, 0.4999, 0.0544], ["Ga", 0.5001, 0.8332, 0.0546], ["Ga", 0.5004, 0.3329, 0.0551], ["Ga", 0.6665, 0.6671, 0.0552], ["Ga", 0.8319, 0.9992, 0.0545], ["Ga", 0.6669, 0.1662, 0.0545], ["Ga", 0.833, 0.4999, 0.0539], ["Ga", 1.0, 0.8321, 0.0547], ["Ga", 0.9993, 0.3329, 0.0547], ["N", 0.0, 0.5, 0.0683], ["N", 0.1667, 0.8333, 0.0683], ["N", 0.0, 0.0, 0.0683], ["N", 0.1667, 0.3333, 0.0683], ["N", 0.3333, 0.6667, 0.0683], ["N", 0.3333, 0.1667, 0.0683], ["N", 0.5, 0.5, 0.0683], ["N", 0.6667, 0.8333, 0.0683], ["N", 0.5, 0.0, 0.0683], ["N", 0.6667, 0.3333, 0.0683], ["N", 0.8333, 0.6667, 0.0683], ["N", 0.8333, 0.1667, 0.0683], ["Ga", 0.0, 0.5, 0.1096], ["Ga", 0.1667, 0.8333, 0.1096], ["Ga", 0.0, 0.0, 0.1096], ["Ga", 0.1667, 0.3333, 0.1096], ["Ga", 0.3333, 0.6667, 0.1096], ["Ga", 0.3333, 0.1667, 0.1096], ["Ga", 0.5, 0.5, 0.1096], ["Ga", 0.6667, 0.8333, 0.1096], ["Ga", 0.5, 0.0, 0.1096], ["Ga", 0.6667, 0.3333, 0.1096], ["Ga", 0.8333, 0.6667, 0.1096], ["Ga", 0.8333, 0.1667, 0.1096], ["N", 0.1667, 0.6667, 0.1231], ["N", 0.3333, 1.0, 0.1231], ["N", 0.1667, 0.1667, 0.1231], ["N", 0.3333, 0.5, 0.1231], ["N", 0.5, 0.8333, 0.1231], ["N", 0.5, 0.3333, 0.1231], ["N", 0.6667, 0.6667, 0.1231], ["N", 0.8333, 1.0, 0.1231], ["N", 0.6667, 0.1667, 0.1231], ["N", 0.8333, 0.5, 0.1231], ["N", 0.0, 0.8333, 0.1231], ["N", 1.0, 0.3333, 0.1231], ["Ga", 0.1667, 0.6667, 0.1644], ["Ga", 0.3333, 1.0, 0.1644], ["Ga", 0.1667, 0.1667, 0.1644], ["Ga", 0.3333, 0.5, 0.1644], ["Ga", 0.5, 0.8333, 0.1644], ["Ga", 0.5, 0.3333, 0.1644], ["Ga", 0.6667, 0.6667, 0.1644], ["Ga", 0.8333, 1.0, 0.1644], ["Ga", 0.6667, 0.1667, 0.1644], ["Ga", 0.8333, 0.5, 0.1644], ["Ga", 0.0, 0.8333, 0.1644], ["Ga", 1.0, 0.3333, 0.1644], ["N", 0.0, 0.5, 0.1779], ["N", 0.1667, 0.8333, 0.1779], ["N", 0.0, 0.0, 0.1779], ["N", 0.1667, 0.3333, 0.1779], ["N", 0.3333, 0.6667, 0.1779], ["N", 0.3333, 0.1667, 0.1779], ["N", 0.5, 0.5, 0.1779], ["N", 0.6667, 0.8333, 0.1779], ["N", 0.5, 0.0, 0.1779], ["N", 0.6667, 0.3333, 0.1779], ["N", 0.8333, 0.6667, 0.1779], ["N", 0.8333, 0.1667, 0.1779], ["Ga", 0.0, 0.5, 0.2192], ["Ga", 0.1667, 0.8333, 0.2192], ["Ga", 0.0, 0.0, 0.2192], ["Ga", 0.1667, 0.3333, 0.2192], ["Ga", 0.3333, 0.6667, 0.2192], ["Ga", 0.3333, 0.1667, 0.2192], ["Ga", 0.5, 0.5, 0.2192], ["Ga", 0.6667, 0.8333, 0.2192], ["Ga", 0.5, 0.0, 0.2192], ["Ga", 0.6667, 0.3333, 0.2192], ["Ga", 0.8333, 0.6667, 0.2192], ["Ga", 0.8333, 0.1667, 0.2192], ["N", 0.1667, 0.6667, 0.2327], ["N", 0.3333, 1.0, 0.2327], ["N", 0.1667, 0.1667, 0.2327], ["N", 0.3333, 0.5, 0.2327], ["N", 0.5, 0.8333, 0.2327], ["N", 0.5, 0.3333, 0.2327], ["N", 0.6667, 0.6667, 0.2327], ["N", 0.8333, 1.0, 0.2327], ["N", 0.6667, 0.1667, 0.2327], ["N", 0.8333, 0.5, 0.2327], ["N", 0.0, 0.8333, 0.2327], ["N", 1.0, 0.3333, 0.2327], ["H", 0.3333, 1.0, 0.2542], ["H", 0.1667, 0.1667, 0.2542], ["H", 0.3333, 0.5, 0.2542], ["H", 0.5, 0.8333, 0.2542], ["H", 0.6667, 0.6667, 0.2542], ["H", 0.6667, 0.1667, 0.2542], ["H", 0.8333, 0.5, 0.2542], ["H", 0.0, 0.8333, 0.2542], ["H", 1.0, 0.3333, 0.2542], ["Ti", 0.4641, 0.6693, 0.8165], ["O", 0.65, 0.7498, 0.815], ["O", 0.5312, 0.7168, 0.9129], ["O", 0.4887, 0.5012, 0.6319], ["Sm", 0.4831, 0.0399, 0.7175], ["Sm", 0.7563, 0.6525, 0.787], ["O", 0.5378, 0.4162, 0.7935], ["O", 0.84, 0.1598, 0.9598], ["Ti", 0.8062, 0.2679, 0.7777], ["O", 0.3505, 0.1855, 0.63], ["O", 0.0142, 0.0041, 0.9645], ["O", 0.5133, 0.966, 0.8564], ["O", 0.8483, 0.6866, 0.6307], ["O", 0.9686, 0.1989, 0.6888], ["Sm", 0.9052, 0.7358, 0.8823], ["O", 0.4344, 0.662, 0.8547], ["O", 0.1556, 0.1073, 0.6718], ["O", 0.6778, 0.0311, 0.7022], ["O", 0.506, 0.0145, 0.6306], ["Sm", 0.8341, 0.5094, 0.9394], ["O", 0.1355, 0.3281, 0.9622], ["O", 0.1587, 0.8294, 0.9596], ["O", 0.8939, 0.3106, 0.7384], ["O", 0.3344, 0.8007, 0.9143], ["O", 0.1843, 0.8548, 0.8037], ["O", 0.2452, 0.3102, 0.864], ["O", 0.95, 0.0709, 0.7396], ["Sm", 0.2096, 0.6954, 0.6566], ["O", 0.3648, 0.6768, 0.6289], ["Sm", 0.1774, 0.9982, 0.7659], ["Ti", 0.6746, 0.1595, 0.9336], ["O", 0.0053, 0.9028, 0.9171], ["O", 0.3868, 0.1385, 0.7865], ["O", 0.7197, 0.5906, 0.9107], ["Ti", 0.4862, 0.8319, 0.9393], ["O", 0.1868, 0.4774, 0.6727], ["O", 0.1269, 0.9616, 0.7188], ["Sm", 0.446, 0.2755, 0.9348], ["O", 0.5911, 0.6265, 0.7529], ["O", 0.5278, 0.9949, 0.9609], ["O", 0.6491, 0.3217, 0.6299], ["O", 0.3368, 0.6961, 0.9613], ["O", 0.2866, 0.8809, 0.7469], ["Ti", 0.003, 0.3528, 0.6547], ["Sm", 0.7196, 0.7188, 0.7143], ["Sm", 0.2954, 0.3297, 0.6623], ["O", 0.0273, 0.6564, 0.9123], ["O", 0.7105, 0.5331, 0.6943], ["Sm", 0.4408, 0.0, 0.8153], ["O", 0.4073, 0.7838, 0.7994], ["O", 0.2991, 0.8493, 0.6929], ["O", 0.4529, 0.4573, 0.9131], ["O", 0.7936, 0.6651, 0.9617], ["O", 0.1869, 0.2085, 0.7795], ["O", 0.0071, 0.1846, 0.9132], ["Sm", 0.0941, 0.0905, 0.8794], ["O", 0.5105, 0.4816, 0.9634], ["Ti", 0.5956, 0.6095, 0.9342], ["Ti", 0.4933, 0.161, 0.6443], ["Sm", 0.1097, 0.4239, 0.7168], ["O", 0.2578, 0.0929, 0.9124], ["Ti", 0.5175, 0.6732, 0.6447], ["O", 0.8411, 0.9102, 0.8813], ["O", 0.6507, 0.9901, 0.9161], ["O", 0.489, 0.1688, 0.681], ["O", 0.7221, 0.0828, 0.7592], ["O", 0.025, 0.7092, 0.6826], ["O", 0.5449, 0.1668, 0.9113], ["O", 0.2959, 0.1286, 0.9655], ["O", 0.1749, 0.8376, 0.6292], ["Sm", 0.6202, 0.86, 0.8728], ["Sm", 0.3801, 0.4349, 0.7587], ["O", 0.5389, 0.6949, 0.6808], ["Ti", 0.0721, 0.0988, 0.7046], ["Sm", 0.2158, 0.6861, 0.7732], ["Sm", 0.8073, 0.5045, 0.6563], ["O", 0.0116, 0.5034, 0.6314], ["O", 0.9494, 0.9999, 0.6286], ["Sm", 0.9658, 0.0938, 0.7916], ["O", 0.6404, 0.1897, 0.7991], ["O", 0.2629, 0.5403, 0.7503], ["Sm", 0.317, 0.5027, 0.8879], ["O", 0.0797, 0.6199, 0.7312], ["O", 0.938, 0.2823, 0.7995], ["Ti", 0.1657, 0.658, 0.933], ["O", 0.3737, 0.1198, 0.8456], ["O", 0.9645, 0.8865, 0.789], ["O", 0.0246, 0.5216, 0.9614], ["O", 0.889, 0.9209, 0.6885], ["Ti", 0.5652, 0.2827, 0.778], ["O", 0.6355, 0.8019, 0.96], ["O", 0.8555, 0.2075, 0.6325], ["Ti", 0.142, 0.7958, 0.7137], ["Sm", 0.0255, 0.8851, 0.6539], ["Ti", 0.1434, 0.9776, 0.9439], ["Sm", 0.8318, 0.4871, 0.7269], ["Ti", 0.0119, 0.3161, 0.9362], ["O", 0.8363, 0.3111, 0.9206], ["Sm", 0.8442, 0.9661, 0.9325], ["O", 0.3542, 0.4926, 0.8043], ["O", 0.2214, 0.2856, 0.7138], ["O", 0.1432, 0.3232, 0.6308], ["Ti", 0.0524, 0.8728, 0.8253], ["O", 0.9183, 0.4086, 0.6821], ["O", 0.8958, 0.7098, 0.8331], ["Sm", 0.3164, 0.2642, 0.8225], ["O", 0.866, 0.6891, 0.7434], ["O", 0.1473, 0.4943, 0.9169], ["O", 0.5585, 0.2538, 0.7401], ["O", 0.7829, 0.4279, 0.7742], ["Sm", 0.7891, 0.0106, 0.6597], ["O", 0.0768, 0.0626, 0.8302], ["O", 0.1187, 0.8932, 0.8635], ["Sm", 0.3633, 0.9986, 0.8835], ["O", 0.651, 0.301, 0.9603], ["O", 0.6575, 0.8307, 0.6286], ["Ti", 0.8239, 0.122, 0.7269]]}, "definitions": "The barrier for holes is the channel's valence edge less the insulator's, and that for electrons is the insulator's conduction edge less the channel's. By our own rule, the glass's valence edge passes over one filled level for every 20 anions, which in oxides usually puts it 0.2 to 0.7 eV under the highest, and with nitrogen can put it further. Its conduction edge passes over up to as many empty levels that are spread over fewer than ten atoms.", "run_times": ["r²SCAN and HSE06 on the channel's crystal in our DFT code (4 atoms): 11 s on 16 vCPUs (Intel Xeon).", "melt, quench and vibrations of the glass with PET-MAD, 6 runs (100 atoms): 1,470 to 1,981 s each on 4 vCPUs (AMD EPYC).", "r²SCAN relaxation of the glass in our DFT code, 6 runs (100 atoms): 334 to 703 s each on 16 vCPUs (Intel Xeon).", "levels of the glass in our DFT code, once with HSE06 and twice with dielectric-dependent PBE0, 6 runs (100 atoms): 313 to 449 s each on 16 vCPUs (AMD EPYC, Intel Xeon).", "melt and quench of the insulator on the channel with PET-MAD, 10 runs (285 atoms): 716 to 1,649 s each on 16 vCPUs (AMD EPYC, Intel Xeon).", "r²SCAN relaxation of the stack in our DFT code, 10 runs (375 atoms): 560 to 1,437 s each on 16 vCPUs (AMD EPYC, Intel Xeon)."]}